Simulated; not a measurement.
{"formula": "Ti2V2C3", "space_group": "C2/m", "property": "Bader charges", "method": {"name": "r²SCAN, with Bader's analysis of the density", "program": "our DFT code", "known_error": "In our tests on over 100 crystals, our DFT code's and VASP's mean charges of an element differed by 0.01 e in the median, and by about 0.3 e at most, in perchlorates, where our DFT code's match a calculation with all the electrons."}, "notes": ["Sites are numbered by element in the order of the structure's list, and are given only where an element's atoms differ by 0.05 e or more.", "A Bader charge is not an oxidation state: in a salt it's usually smaller, and in an alloy it also counts how the atoms share the space.", "Our own script averages the atoms' charges, and gives any maximum of the density on a bond between two like atoms of a non-metal or metalloid to those atoms.", "Electrons between the atoms, as in an electride, count as an atom's unless the density has a maximum there."], "structure": {"cell": {"a": 10.065, "b": 3.021, "c": 5.115, "beta": 104.05}, "sites": [["Ti", "4i", 0.3807, 0, 0.1331], ["V", "4i", 0.1425, 0, 0.3521], ["C", "2a", 0, 0, 0], ["C", "4i", 0.2478, 0, 0.7437]], "relaxed_in": "r²SCAN", "starting_structure": "a calculated one from the Alexandria database"}, "values": {"mean_charges_e": {"Ti": 1.62, "V": 1.21, "C": -1.89}, "charges_of_unlike_sites_e": {"C1": -1.96, "C2": -1.85}, "mean_basin_volumes_Å3": {"Ti": 9.0, "V": 10.6, "C": 12.1}}, "ground_state": {"method": "r²SCAN", "program": "our DFT code", "energy_above_hull_meV_per_atom": 0, "magnetic_order": "none"}, "run_times": {"this_property": ["Our DFT code, r²SCAN single point with Bader charges (7 atoms, 1,250 k-points): 7 s on 16 vCPUs (AMD EPYC)."]}}